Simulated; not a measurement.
{"formula": "Ti4Ru3Ga", "space_group": "P4/mmm", "property": "relaxed structure and formation energy", "method": {"name": "r²SCAN", "program": "dft", "known_error": "On alloys and other crystals with few anions or none in our tests, it missed measured formation enthalpies by 0.05 eV per atom and volumes by 1.5% on average. Its competing phases and elements may have used any of our builds. Put on one zero, their energies agreed within 0.13 meV per atom in nine of ten, but about one magnetic run in fifty ended in another state."}, "notes": ["A learned potential took the relaxation's first steps, and DFT finished it. No distortion of lower symmetry was looked for, except any that an order of spins or orbitals brings, so the crystal may be unstable against one.", "The hull is built from a list of measured and predicted phases of these elements, in the same method. Most of those were relaxed by a learned potential and then loosely by DFT, which in a few left the potential's cell as it was.", "In our tests the cohesive energies of 22 transition metals missed by 0.4 eV per atom on average, and a compound carries its elements' errors in proportion.", "The states at the Fermi level are averaged over about 0.1 eV.", "A label such as Ti1 counts that element's sites, in the structure's order.", "The formation energy is relative to ω-Ti (lower in r²SCAN than its usual form), hcp Ru and α-Ga.", "Our list of phases has no other structure of this formula, so none was compared."], "values": {"formation_energy_eV_per_atom": -0.715, "energy_above_hull_meV_per_atom": 46, "cohesive_energy_eV_per_atom": 5.77, "band_gap_eV": 0.0, "states_at_fermi_level_per_eV_per_atom": 0.47, "unenhanced_sommerfeld_coefficient_mJ_per_K2_per_mol_of_atoms": 1.1, "density_g_per_cm3": 7.99, "volume_Å3_per_atom": 14.66, "magnetic_order": "none", "dimensions_of_bonding": 3, "is_polar": false, "nearest_neighbours_Å": {"Ti–Ru": 2.63, "Ti–Ga": 2.72}, "neighbours": {"Ti1": "8 Ru (4 at 2.66 and 4 at 2.68 Å) and 6 Ti (1 at 3.01, 1 at 3.02 and 4 at 3.09 Å)", "Ti2": "4 Ru at 2.63 Å, 4 Ga at 2.72 Å and 6 Ti (1 at 3.01, 4 at 3.09 and 1 at 3.24 Å)", "Ru1": "8 Ti at 2.66 Å and 6 Ru (2 at 3.05 and 4 at 3.09 Å)", "Ru2": "8 Ti (4 at 2.63 and 4 at 2.68 Å), 5 Ru (1 at 3.05 and 4 at 3.09 Å) and 1 Ga at 3.08 Å", "Ga": "8 Ti at 2.72 Å, 2 Ru at 3.08 Å and 4 Ga at 3.09 Å"}, "lowest_mixture_of_other_formulas": [{"formula": "TiRu", "space_group": "Pm-3m", "share_of_atoms": 0.75, "formation_energy_eV_per_atom": -0.839, "structure_is_from": "the Materials Project"}, {"formula": "TiGa", "space_group": "P4/mmm", "share_of_atoms": 0.25, "formation_energy_eV_per_atom": -0.527, "structure_is_from": "the Materials Project"}], "energy_above_that_mixture_meV_per_atom": 46}, "structure": {"cell": {"a": 3.092, "c": 12.266}, "sites": [["Ti", "2g", 0, 0, 0.1229], ["Ti", "2g", 0, 0, 0.3681], ["Ru", "1c", 0.5, 0.5, 0], ["Ru", "2h", 0.5, 0.5, 0.2488], ["Ga", "1d", 0.5, 0.5, 0.5]], "relaxed_in": "r²SCAN", "before_relaxation": {"source": "a calculated one from the Alexandria database", "space_group": "P4/mmm", "cell": {"a": 3.104, "c": 12.394}, "sites": [["Ti", "2g", 0, 0, 0.1229], ["Ti", "2g", 0, 0, 0.3676], ["Ru", "1c", 0.5, 0.5, 0], ["Ru", "2h", 0.5, 0.5, 0.2486], ["Ga", "1d", 0.5, 0.5, 0.5]]}}, "notes_on_the_results": {"notes": ["No lower state came from starting with parallel or opposed spins. The first, coarse run had moments, which died in the relaxation."]}, "run_times": {"relaxation_and_ground_state": ["The learned potential PET-MAD, first guess at the structure, which DFT may not use (8 atoms): 12 s on 4 vCPUs (AMD EPYC).", "r²SCAN single point, 10 runs: from 7 s (8 atoms, 256 k-points, light settings) to 26 s (16 atoms, 128 k-points, spin-polarised, light settings) on 4 vCPUs (AMD EPYC), summing to 2.5 min.", "r²SCAN single point (16 atoms, 128 k-points, spin-polarised, light settings): 11 s on 16 vCPUs (AMD EPYC).", "r²SCAN relaxation, 2 runs (8 atoms, 288 k-points, spin-polarised): 9 s (7 steps) and 14 s (6 steps) on 16 vCPUs (AMD EPYC).", "r²SCAN single point with band energies (8 atoms, 392 k-points, bands at 198 k-points): 22 s on 4 vCPUs (AMD EPYC).", "Together these used 21 vCPU-minutes."]}}